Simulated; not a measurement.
{"formula": "WC", "space_group": "P-6m2", "property": "dilute substitutional solute", "of": {"solute": "F", "on_the_site_of": "C"}, "method": {"name": "r²SCAN supercell, relaxed in a fixed cell and corrected for its strain", "program": "dft", "known_error": "In pure non-magnetic metals, plain r²SCAN missed 22 measured heats of solution by 0.13 eV on average and up to 0.5, 32 changes of volume by 0.6 Å³ and up to 3.8, with transition metals' the worst, and 18 bindings with a vacancy by 0.07 eV and up to 0.2, and all three heats at saturation were 0.3 to 0.7 eV too high; no compound was checked."}, "notes": ["One atom of F took the place of one of C in a supercell of 64 atoms that repeats every 9.6 Å, and the atoms were relaxed in the fixed cell.", "No site between the atoms was calculated. Each relaxation kept its starting symmetry, so a lower form with less would have been missed. Zero-point motion and the entropy of vibrations are left out.", "The values leave out spin–orbit coupling."], "structure": {"cell": {"a": 2.912, "c": 2.836}, "sites": [["W", "1a", 0, 0, 0], ["C", "1d", "1/3", "2/3", 0.5]], "relaxed_in": "r²SCAN", "starting_structure": "a measured one from the Crystallography Open Database"}, "values": {"replaces": "C", "heat_of_solution_from_its_element_eV": 0.17, "chemical_potential_of_the_replaced_atom_for_that_heat_from_its_element_eV": -0.35, "heat_of_solution_at_saturation_eV": 3.54, "change_of_volume_Å3_per_solute_atom": 2.7}, "ground_state": {"method": "r²SCAN", "program": "dft", "energy_above_hull_meV_per_atom": 0, "magnetic_order": "none"}, "notes_on_the_results": {"notes": ["Its heat of solution on C is 0.17 eV, counted from F₂ molecules. That is for the growth of the host that favours the solute most, with a chemical potential, counted from the element at 0 K, of −0.35 eV for C, in equilibrium with elemental W. At saturation the heat on C is 3.54 eV, with chemical potentials, counted from the elements at 0 K, of −3.37 eV for F and −0.35 eV for C, in equilibrium with elemental W and solid WF₆ from the Materials Project. The higher that is, the less dissolves there. The other elements' sites weren't calculated, and may be cheaper.", "Relaxing moves the nearest atoms: 6 W by 0.08 Å outwards on average. By the cell's stress and the host's bulk modulus, each atom of F would swell the crystal by 2.7 Å³, or 26% of a mean atom's volume. No moment was put on the solute."]}, "run_times": {"this_property": ["Choice of a supercell: 3 s on 16 vCPUs (AMD EPYC).", "r²SCAN single point, 5 runs: from 9 s (2 atoms, 6,912 k-points) to 6.3 min (64 atoms, 6×6×6 k-mesh) on 4 vCPUs (Intel Xeon), summing to 9.6 min.", "r²SCAN relaxation in a fixed cell, 2 runs (64 atoms, 3×3×3 k-mesh): 69 s (5 steps) and 2.0 min (4 steps) on 4 vCPUs.", "Together these used 52 vCPU-minutes.", "Its runs, timed or not, include those on the perfect crystal, but not any shared ones behind its elements' energies and its competing phases."]}}